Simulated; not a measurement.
{"formula": "Ba2OAtF", "space_group": "C2/m", "property": "relaxed structure and formation energy", "method": {"name": "r²SCAN+rVV10", "program": "our DFT code", "known_error": "On compounds with a large volume per atom in our tests, it missed measured formation enthalpies by 0.06 eV per atom and volumes by 1.7% on average."}, "notes": ["A learned potential took the relaxation's first steps, and DFT finished it. No distortion of lower symmetry was looked for, except any that an order of spins or orbitals brings, so the crystal may be unstable against one.", "The values with spin–orbit coupling rest on a further run, with no atom moved. All the others leave it out. In our tests on six compounds, our DFT code and VASP differed by 0.01 eV per atom on average in the coupling's effect on the formation energy.", "The hull is built from a list of measured and predicted phases of these elements, in the same method. Most of those were relaxed by a learned potential and then loosely by DFT, which in a few left the potential's cell as it was.", "A label such as Ba1 counts that element's sites, in the structure's order.", "Our list of phases has no other structure of this formula, so none was compared.", "Nearly all the compounds of At from which the hull is built are copies of like elements' compounds, so a missing competing phase is likelier than usual.", "Spin–orbit coupling, left out unless a result names it, is strong in At. In our r²SCAN tests it raised four astatides' formation energies by 0.2 eV per At atom, lowered KAtF₄'s by as much, and narrowed the astatides' gaps by up to 0.9 eV.", "Astatine has no stable isotope, so this crystal is radioactive.", "The gap in r²SCAN+rVV10 is typically 20 to 30% too narrow, by our tests.", "With spin–orbit coupling a gap in r²SCAN+rVV10 is usually too narrow, so it needn't be nearer the real one than the gap without."], "structure": {"cell": {"a": 14.23, "b": 4.373, "c": 10.707, "beta": 119.28}, "sites": [["Ba", "4i", 0.034, 0, 0.2975], ["Ba", "4i", 0.35, 0, 0.9425], ["O", "4i", 0.468, 0, 0.8259], ["At", "4i", 0.3289, 0, 0.3671], ["F", "4i", 0.155, 0, 0.9326]], "relaxed_in": "r²SCAN+rVV10", "before_relaxation": {"source": "a guess, made by putting other elements into another crystal's structure, with its cell estimated from like compounds, by learned potentials and a fit to DFT's volumes", "space_group": "C2/m", "cell": {"a": 14.484, "b": 4.428, "c": 11.003, "beta": 119.7}, "sites": [["Ba", "4i", 0.0347, 0, 0.2897], ["Ba", "4i", 0.3507, 0, 0.9439], ["O", "4i", 0.4669, 0, 0.8298], ["At", "4i", 0.3345, 0, 0.3671], ["F", "4i", 0.1549, 0, 0.9363]]}}, "values": {"formation_energy_eV_per_atom": -3.017, "energy_above_hull_meV_per_atom": 0, "band_gap_eV": 3.32, "gap_is_direct": false, "least_direct_gap_eV": 3.46, "density_g_per_cm3": 5.94, "volume_Å3_per_atom": 29.06, "magnetic_order": "none", "formation_energy_with_spin_orbit_eV_per_atom": -2.973, "band_gap_with_spin_orbit_eV": 2.99, "least_direct_gap_with_spin_orbit_eV": 3.0, "dimensions_of_bonding": 3, "is_polar": false, "nearest_neighbours_Å": {"Ba–O": 2.54, "Ba–F": 2.58, "Ba–At": 3.74}, "neighbours": {"Ba1": "2 O at 2.55 Å, 1 F at 2.61 Å and 5 At (2 at 3.82, 1 at 3.89 and 2 at 4.00 Å) [BaO₂FAt₅ square antiprism]", "Ba2": "2 O at 2.54 and 2.56 Å, 3 F (2 at 2.58 and 1 at 2.72 Å) and 2 At at 3.74 Å", "O": "4 Ba (1 at 2.54, 2 at 2.55 and 1 at 2.56 Å)", "At": "7 Ba at 3.74 to 4.00 Å", "F": "4 Ba (2 at 2.58, 1 at 2.61 and 1 at 2.72 Å)"}, "shortest_distances_of_other_pairs_Å": {"Ba–Ba": 3.82}, "lowest_mixture_of_other_formulas": [{"formula": "Ba2OAt2", "space_group": "Ibam", "share_of_atoms": 0.5, "formation_energy_eV_per_atom": -2.341, "structure_is_by_analogy": true}, {"formula": "BaF2", "space_group": "Fm-3m", "share_of_atoms": 0.3, "formation_energy_eV_per_atom": -4.222, "structure_is_from": "the Materials Project"}, {"formula": "BaO", "space_group": "Fm-3m", "share_of_atoms": 0.2, "formation_energy_eV_per_atom": -2.831, "structure_is_from": "the Materials Project"}], "energy_above_that_mixture_meV_per_atom": -14}, "notes_on_the_results": {"notes": ["Through its 2 O and 1 F, Ba1 shares edges with 2 Ba, and corners with 5 Ba (Ba–O/F–Ba 114 to 127°). Through its 2 O and 3 F, Ba2 shares edges with 5 Ba, and corners with 5 Ba (Ba–O/F–Ba 114 to 127°). That count leaves out At.", "The formation energy is relative to bcc Ba, O₂ molecules, solid At₂ (a calculated form, as the solid has never been made) and F₂ molecules.", "The relaxed crystal is itself among the listed phases, one built by analogy with a form of Ba₂OIF.", "No moments survive from a start with parallel spins.", "The band gap is indirect, from the zone-boundary point k = (0.5, 0.5, −0.5) to Γ. The least direct gap lies at Γ. Here k is in the reciprocal axes of the conventional cell."]}, "run_times": {"relaxation_and_ground_state": ["The learned potential PET-MAD, first guess at the structure, which DFT may not use (10 atoms): 13 s on 4 vCPUs (AMD EPYC).", "Our DFT code, r²SCAN+rVV10 single point, 2 runs (10 atoms): 33 s (24 k-points) and 90 s (30 k-points, spin-polarised) on 4 vCPUs (Intel Xeon).", "Our DFT code, r²SCAN+rVV10 single point (10 atoms, 144 k-points): 24 s on 16 vCPUs (Intel Xeon).", "Our DFT code, r²SCAN+rVV10 relaxation (10 atoms, 30 k-points, 12 steps): 1.7 min on 16 vCPUs (Intel Xeon).", "Our DFT code, r²SCAN+rVV10 single point with band energies (10 atoms, 36 k-points, bands at 86 k-points): 9 s on 16 vCPUs (AMD EPYC).", "Our DFT code, r²SCAN+rVV10 single point with band energies (10 atoms, 36 k-points, bands at 28 k-points): 47 s on 4 vCPUs (Intel Xeon).", "Our DFT code, r²SCAN+rVV10+SOC single point with band energies, 2 runs (10 atoms, 24 k-points): 94 s (bands at 12 k-points) and 5.7 min (with a search for the band edges over many further k-points) on 16 vCPUs (Intel Xeon).", "Together these used 2.7 vCPU-hours."]}}